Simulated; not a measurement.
{"formula": "In3S4", "space_group": "Fd-3m", "property": "barrier to an atom's migration", "of": {"atom": "S", "mechanism": "vacancy", "path": "the easiest"}, "method": {"name": "r²SCAN in a supercell, on paths from nudged elastic bands in the learned potential PET-OMat", "program": "The DFT code, with UPET 0.3.1 and ASE 3.30 for the paths"}, "notes": ["The barrier is the least energy, above the lowest form of one isolated vacancy, at which the hops that were found join into an endless path. The energy to make the vacancy, its binding to other defects, and zero-point motion are left out.", "The potential's own figures come from structures that the learned potential PET-OMat relaxed and DFT didn't. The potential was trained on PBE.", "Within one search, any second potential only recalculates the energies, with no atom moved, and its figures aren't given here.", "The search follows a limited number of forms and hops, and can miss a lower path.", "Fixed settings of the search for hops, unless a run says otherwise: BFGS relaxes the defect's forms to 0.015 eV/Å or for 150 steps, whichever comes first. Each hop is first relaxed halfway along, in up to 5 of the roomiest ways past the atoms in between. Only hops that may bear on a barrier, and a few more, get a band, by one of those ways. Another way gets one only if its middle lies below that band's top, so a lower way can be missed. A band starts with 5 to 9 images between its ends, and has springs of 1 eV/Å² and the improved tangent. FIRE moves it to 0.3 eV/Å or for 25 steps, and then, with its top image climbing and looser limits for the others, to 0.04 eV/Å or for 80 steps. A band that passes a resting place is split there. A top image that hasn't settled is then moved on its own, by BFGS. A hop is given up if its ends relax to other places, if over 0.12 eV/Å is left on its top image, or if an atom jumps over 2.2 Å between images. In a larger cell BFGS relaxes each form and saddle to 0.01 eV/Å or for 110 steps, with a saddle kept from moving along its band. Any band still running 120 minutes into the search is stopped, and so is any relaxation at 180 minutes.", "Fixed settings of DFT's correction of a hop: it takes up to 10 quasi-Newton steps, which start from the potential's force constants and move no atom over 0.2 Å. They end once the next is predicted to change the energy by under 0.02 eV, or 0.06 after the last that is allowed, and that change is added. A saddle whose first forces reach 0.15 eV/Å (rms) is also tested by a step off it, if any step is left.", "The remaining notes are on the crystal's structure and ground state.", "A real form can lie above another if it is made at high pressure or temperature. DFT can also misrank two forms, as r²SCAN puts rutile above anatase, and hcp Co above bcc."], "caution": "Some of these results are doubtful; see the notes after them.", "structure": {"origin_choice": 2, "cell": {"a": 11.052}, "sites": [["In", "8a", 0.125, 0.125, 0.125], ["In", "16d", 0.5, 0.5, 0.5], ["S", "32e", 0.2585, 0.2585, 0.2585]], "relaxed_in": "r²SCAN", "starting_structure": "a calculated one from the Materials Project"}, "values": {"barrier_eV": 0.94, "path_crosses_the_crystal": "in all three directions", "hops_calculated_in_DFT": [{"between": "two S sites", "length_Å": 3.91, "direction": "along ⟨110⟩", "saddle_above_the_lowest_form_eV": 0.94}], "neighbours_of_the_moving_atom": {"at_the_limiting_saddle": "3 In at 2.44 to 2.75 Å, 2 more In at 2.91 Å and 4 S at 3.51 to 3.58 Å", "nearest_other_atom_there": "In at 3.96 Å", "nearest_In_there_had_they_not_moved": "1.94 to 3.38 Å", "nearest_In_when_it_is_on_its_lattice_site": "4 at 2.55 to 2.67 Å"}, "by_the_learned_potential_alone": {"barrier_without_size_correction_eV": 1.0, "energies_along_the_limiting_hop_without_size_correction_eV": [0.16, 0.3, 0.62, 0.94, 1.0, 1.0, 0.64, 0.31, 0.16], "limiting_hop_bows_by_Å": 0.3}}, "ground_state": {"method": "r²SCAN", "program": "dft", "energy_above_hull_meV_per_atom": 74, "magnetic_order": "none"}, "notes_on_the_results": {"notes": ["The supercell has 56 atoms and repeats every 11.1 Å, with the crystal's lattice held. The vacancy is neutral, since the crystal is a metal. PET-MAD was tried first, but didn't reach the saddle of a hop that might decide the barrier.", "As the potential relaxes it in this supercell, without DFT, the vacancy is on a single site (2 atoms of In have moved up to 2.1 Å).", "The barrier isn't corrected for the strain between the defect and its periodic copies, which is often worth 0.1 eV. The potential's correction, from a cell of 224 atoms (19.1 Å), wasn't applied, since its energies shift there against each other by up to 0.49 eV, which is more than strain would explain, so the cell's size may matter more than usual.", "On the potential's vacancy and saddle, r²SCAN found forces of 0.13 eV/Å (rms). Relaxing them in r²SCAN moved atoms by up to 0.38 Å. That took 2 steps for the vacancy and 1 step for the saddle.", "Of 4 candidate hops, the potential has a finished band for 2. With no correction for the cell's size, it has the limiting hop's top at 1.00 eV. The lowest hop that this calculation left to the potential is one of 3.64 Å along ⟨110⟩, with its top at 0.81 eV. Those with no finished band include one of 4.17 Å along ⟨110⟩, whose roughly relaxed middle lies at 1.41 eV.", "The remaining notes are on the crystal's structure and ground state.", "Another structure of this formula, one from Alexandria in space group R-3m, lies 17 meV per atom below the crystal."]}, "run_times": {"this_property": ["The learned potential PET-MAD, relaxations and nudged elastic bands for a vacancy's hops, then single points of the smaller cell in PET-OMat (55 atoms, at least 1 path, minima and saddles relaxed again with 223 atoms): 24 min on 16 vCPUs (AMD EPYC).", "The learned potential PET-OMat, relaxations and nudged elastic bands for a vacancy's hops, then single points of the smaller cell in PET-MAD (55 atoms, at least 2 paths, minima and saddles relaxed again with 223 atoms): 7.0 min on 16 vCPUs (Intel Xeon).", "The learned potential PET-OMat, finite-difference Hessian to precondition DFT's steps, 2 runs (55 atoms): 23 to 24 s each on 4 vCPUs (Intel Xeon).", "r²SCAN single point, 5 runs (55 atoms, 54 k-points): 79 s to 2.3 min each on 16 vCPUs (AMD EPYC), summing to 8.2 min.", "Together these used 10 vCPU-hours."]}}